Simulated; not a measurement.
{"formula": "CaSbSe2F", "space_group": "P4/nmm", "property": "Mössbauer parameters", "of": {"nucleus": "121Sb"}, "method": {"name": "r²SCAN+rVV10", "program": "dft", "known_error": "These runs use's own PAW data, which differ from the ground state's."}, "notes": ["The parameters are for atoms at rest. Velocities are for the γ ray of 37.13 keV. The coupling is eQVzz, for the ground level's tabulated quadrupole moment Q of −543 mb (Stone, IAEA, INDC(NDS)-0833, 2021).", "Spin–orbit coupling is left out, which can move the gradients at and beside Sb. In our tests it moved some heavy elements' by next to nothing, and Bi's in Bi₂Se₃ by over half.", "The remaining notes are on the crystal's structure and ground state.", "The ground state's two gaps alone don't show whether spin–orbit coupling has inverted the bands."], "caution": "The crystal's structure or ground state is in some doubt; see the notes after the results.", "structure": {"origin_choice": 2, "cell": {"a": 3.983, "c": 14.131}, "sites": [["Ca", "2c", 0.25, 0.25, 0.0912], ["Sb", "2c", 0.25, 0.25, 0.6388], ["Se", "2c", 0.25, 0.25, 0.3888], ["Se", "2c", 0.25, 0.25, 0.8182], ["F", "2a", 0.75, 0.25, 0]], "relaxed_in": "r²SCAN+rVV10", "starting_structure": "a calculated one from the Alexandria database"}, "values": {"sites": {"Sb": {"isomer_shift_mm_per_s": -5.54, "quadrupole_coupling_mm_per_s": 6.13, "Vzz_1e21_V_per_m2": -14.0, "asymmetry": 0, "Vzz_axis": "along c (towards a neighbouring Se)"}}}, "ground_state": {"method": "r²SCAN+rVV10", "program": "dft", "energy_above_hull_meV_per_atom": 22, "magnetic_order": "none"}, "notes_on_the_results": {"notes": ["By Löwdin's projections in the DFT code, Sb's valence shell holds 1.84 s and 2.52 p electrons, of which the p orbital along the axis of Vzz holds 0.87 electrons, and the two across it 0.82 each on average. These counts move charge from anions to cations, so they compare only between sites with like neighbours, and to about 0.03 electron. In our tests an imbalance of under 0.2 electron followed the gradient poorly. In a few test crystals an s electron was worth about −19 mm/s of shift, and a p electron +1.", "The isomer shift is against InSb, from the density at the nucleus by a straight line that is fitted to the measured shifts of 16 sites. How well it ranks similar crystals hasn't been tested.", "The remaining notes are on the crystal's structure and ground state.", "The ground state's bands, in r²SCAN+rVV10, touch or overlap only slightly, and that functional can close a real gap."]}, "run_times": {"this_property": ["r²SCAN+rVV10 single point with electric field gradients (10 atoms, 1,800 k-points): 2.5 min on 4 vCPUs (Intel Xeon).", "r²SCAN+rVV10 single point with electric field gradients on a coarser k-mesh as a check (10 atoms, 864 k-points): 21 s on 4 vCPUs (Intel Xeon).", "r²SCAN+rVV10 single point (10 atoms, 196 k-points): 27 s on 4 vCPUs (AMD EPYC).", "Together these used 13 vCPU-minutes."]}}